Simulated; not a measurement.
{"formula": "AgBiPtS3", "space_group": "P2_12_12_1", "property": "refractive index and optical absorption", "method": {"name": "r²SCAN by independent particles, moved to HSE06's gap, without excitons, local fields, phonons or spin–orbit coupling", "program": "dft", "known_error": "In our tests on 54 crystals with direct gaps over 1.2 eV, it missed the refractive index measured below the gap by 3% on average, while Abbe numbers were about a quarter too high, and absorption near the edge was often only half the measured."}, "notes": ["If p, d or f levels of Bi and Pt form a band edge, spin–orbit coupling mixes them, which can brighten a weak or forbidden transition, though not one that parity forbids, and can shrink the spread between polarisations.", "The onsets share the error of HSE06's gap. In our tests on nine compounds of Pd, Pt or Ir without moments, none an oxide, fluoride or chloride, HSE06 missed the measured gap by 0.3 eV on average, either way.", "Coordinates of k are in the reciprocal axes of the conventional cell.", "The remaining notes are on the crystal's structure and ground state.", "r²SCAN puts Cu's and Ag's filled d levels too high, so such a compound's gap is typically 0.6 to 1.1 eV too narrow, and can close.", "With spin–orbit coupling a gap in r²SCAN is usually too narrow, so it needn't be nearer the real one than the gap without."], "caution": "Some of these results are doubtful; see the notes after them.", "values": {"refractive_index_at_long_wavelengths": 3.39, "electronic_permittivity": 11.5, "refractive_index_at_589_nm": 4.56, "refractive_index_at_589_nm_by_polarisation": {"along a": 4.0, "along b": 4.35, "along c": 5.25}, "birefringence_at_long_wavelengths": 0.311, "birefringence_at_589_nm": 1.25, "abbe_number": null, "onset_of_direct_absorption_at_1_per_μm_eV": 1.59, "onset_above_band_gap_eV": 0.1, "onset_of_direct_absorption_at_10_per_μm_eV": 2.01, "direct_absorption_at_589_nm_per_μm": 21, "efficiency_of_an_ideal_solar_cell_0.5_μm_thick_by_direct_absorption_percent": 28.3}, "structure": {"cell": {"a": 4.796, "b": 8.052, "c": 13.627}, "sites": [["Ag", "4a", 0.0392, 0.1691, 0.4453], ["Bi", "4a", 0.0677, 0.1635, 0.1279], ["Pt", "4a", 0.0124, 0.5986, 0.7445], ["S", "4a", 0.1961, 0.1076, 0.9127], ["S", "4a", 0.2306, 0.3437, 0.7115], ["S", "4a", 0.1995, 0.5758, 0.9005]], "relaxed_in": "r²SCAN", "starting_structure": "a calculated one from the Open Quantum Materials Database"}, "ground_state": {"method": "r²SCAN", "program": "dft", "energy_above_hull_meV_per_atom": 12, "magnetic_order": "none"}, "notes_on_the_results": {"notes": ["Every transition is moved up by 0.55 eV, which makes the least direct gap 1.51 eV, as in HSE06. That is also its band gap, to within 0.02 eV.", "The transition across r²SCAN's least direct gap, at a point near k = (0.22, 0, 0), is weak: its Kane energy 2|p|²/m is 0.15 eV, as a mean over polarisations (0.00 along a, 0.30 along b and 0.14 along c). The first transition at that point whose mean Kane energy is 1 eV or more lies 1.24 eV higher.", "Some polarisation reaches 1 per μm at 1.53 eV, and at 1.72 eV all of them do, a spread of 0.19 eV. By axis, it is first reached at 1.72 eV along a, 1.53 eV along b and 1.72 eV along c.", "Up to 9 eV, the mean ε₂, smoothed by 0.1 eV, has a peak of 14 at 3.1 eV.", "Light of 589 nm lies above the direct gap, so the index there is the real part of a complex one, which we haven't tested and which can change fast with the wavelength. The mean index doesn't rise from 656 nm to 486, where it is 4.26 and 4.25, so it has no Abbe number.", "Sunlight (AM1.5G) offers 29.3 mA/cm² above the band gap of 1.49 eV, of which a film 500 nm thick on a mirror, with no reflection at its front, absorbs 25.9. With only the radiative loss of a perfect absorber with that gap, a film's efficiency would be 28.3%.", "Spin–orbit coupling, which is left out, narrows the least direct gap by 0.33 eV, and may move the onsets by as much. A solar cell's efficiency could be far from this one.", "The remaining notes are on the crystal's structure and ground state.", "The crystal's relaxation moved far from the starting structure.", "The ground state's band edges weren't searched for again with spin–orbit coupling, so its gap with that may be too wide."]}, "run_times": {"this_property": ["HSE06 single point with band energies (24 atoms, 30 k-points, bands at 11 k-points): 86 s on 32 vCPUs (AMD EPYC).", "r²SCAN single point with independent-particle optics (24 atoms, 60 k-points, 30-point k-mesh for the optics, 259 bands, k·p interpolation between the k-points): 2.6 min on 4 vCPUs (AMD EPYC).", "r²SCAN single point with independent-particle optics (24 atoms, 60 k-points, 1 k-point for the optics, 55 empty bands): 64 s on 4 vCPUs (AMD EPYC).", "Together these used 61 vCPU-minutes."]}}